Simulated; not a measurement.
{"series": "Wet etching by H₂O₂, as an oxidant, with 4 further water molecules: Si–SiH₃, with H or OH on the centre", "what_changes": "the number of OH groups on the centre", "about": "These values are gathered from the members' own records, and the series may have further members that aren't given here. A pair of members is compared in the methods that have both. The methods disagree on it if two put it in opposite orders, each by more than any stated margin, and it's otherwise too close to tell if one is within that margin. Signs are counted likewise. A percentage is null where the mean size is within the margin. Agreement between methods doesn't show that they're right.", "quantities": [{"quantity": "the free-energy barrier at 25 °C, in kJ/mol, as the largest rise from the separate reactants, their complex or an intermediate", "methods_and_checks": ["Each cluster is a free molecule, whose name gives the bond that breaks after a dash, or as atoms 1 and 2 of its SMILES, and one step's rate isn't a film's etch rate. The functionals' values are def2-TZVPD single points by PySCF 2.15.1, in SMD water unless another continuum is named, on B3LYP-D4's structures, which a learned potential proposed, and with B3LYP-D4's vibrations. Any CCSD(T) is Psi4 1.11's DLPNO, with MP2's correction to the basis limit and ωB97M-V's solvation. The separate reactants are the cluster alone, and the etchant with its waters, each at 1 mol/L but for water, which is pure. Every method's barrier is along the path whose top is the lowest found by ωB97M-V, though it may start from a minimum beside that path, and every method's highest free energy is on that same path, which needn't be the lowest by the other methods. These calculations missed their check against measurements. ωB97M-V's barriers are 13 kJ/mol (17%) off on average for molecules in water, and order 49 of 53 clearly different pairs rightly, but its differences are about as far off as the measured ones are large. Against films' etch rates it's 27 kJ/mol (30%) off for Si, Ge and their compounds, and 44 (54%) too low for metals' oxides. It orders only 24 of 35 clear pairs of films rightly, and wrongly makes nitride faster than silica in dilute HF, and Ge slower than Si in H₂O₂.", "In our oxidations by peroxides, ωB97M-V is on average 14 kJ/mol (about 12% of the barrier) above CCSD(T) at 100 highest saddles whose O–O is over 1.7 Å, by up to 49, but on average level with it at 292 shorter ones. So a barrier with a long O–O is probably too high, and its choice between two mechanisms with unlike O–O lengths is unreliable.", "The products' complex is the lowest oxidised form that was found, which may lie further steps beyond the last saddle."], "members": [{"member": "SiH₃–SiH₃", "note": "Oxidation in several steps.", "ωB97M-V": 126.9, "PBE0-D3(BJ)": 111.0, "r²SCAN-D4": 84.4, "LC-ωPBE-D3(BJ)": 145.2, "CCSD(T)": 128.4, "ωB97M-V in C-PCM": 133.4}, {"member": "Si(OH)₃–SiH₃", "note": "Oxidation in several steps.", "ωB97M-V": 95.8, "PBE0-D3(BJ)": 80.1, "r²SCAN-D4": 53.8, "LC-ωPBE-D3(BJ)": 113.7, "ωB97M-V in C-PCM": 98.3}], "agreement": {"margin": 4.0, "all methods": {"on_each_member's_sign": {"agree": 2, "disagree": 0}, "on_each_pair's_order": {"agree": 1, "disagree": 0}}, "PBE0-D3(BJ) against ωB97M-V": {"on_each_member's_sign": {"agree": 2, "disagree": 0}, "on_each_pair's_order": {"agree": 1, "disagree": 0}, "mean_difference": -15.8, "mean_absolute_difference_as_percent_of_the_mean_size": 14.2, "mean_absolute_difference_in_changes_between_members_as_percent_of_their_mean_size": 0.6}, "r²SCAN-D4 against ωB97M-V": {"on_each_member's_sign": {"agree": 2, "disagree": 0}, "on_each_pair's_order": {"agree": 1, "disagree": 0}, "mean_difference": -42.2, "mean_absolute_difference_as_percent_of_the_mean_size": 37.9, "mean_absolute_difference_in_changes_between_members_as_percent_of_their_mean_size": 1.6}, "LC-ωPBE-D3(BJ) against ωB97M-V": {"on_each_member's_sign": {"agree": 2, "disagree": 0}, "on_each_pair's_order": {"agree": 1, "disagree": 0}, "mean_difference": 18.1, "mean_absolute_difference_as_percent_of_the_mean_size": 16.3, "mean_absolute_difference_in_changes_between_members_as_percent_of_their_mean_size": 1.3}, "ωB97M-V in C-PCM against ωB97M-V": {"on_each_member's_sign": {"agree": 2, "disagree": 0}, "on_each_pair's_order": {"agree": 1, "disagree": 0}, "mean_difference": 4.5, "mean_absolute_difference_as_percent_of_the_mean_size": 4.0, "mean_absolute_difference_in_changes_between_members_as_percent_of_their_mean_size": 12.9}}}, {"quantity": "the path's highest free energy above the separate reactants at 25 °C, in kJ/mol", "methods_and_checks": ["Each cluster is a free molecule, whose name gives the bond that breaks after a dash, or as atoms 1 and 2 of its SMILES, and one step's rate isn't a film's etch rate. The functionals' values are def2-TZVPD single points by PySCF 2.15.1, in SMD water unless another continuum is named, on B3LYP-D4's structures, which a learned potential proposed, and with B3LYP-D4's vibrations. Any CCSD(T) is Psi4 1.11's DLPNO, with MP2's correction to the basis limit and ωB97M-V's solvation. The separate reactants are the cluster alone, and the etchant with its waters, each at 1 mol/L but for water, which is pure. Every method's barrier is along the path whose top is the lowest found by ωB97M-V, though it may start from a minimum beside that path, and every method's highest free energy is on that same path, which needn't be the lowest by the other methods. These calculations missed their check against measurements. ωB97M-V's barriers are 13 kJ/mol (17%) off on average for molecules in water, and order 49 of 53 clearly different pairs rightly, but its differences are about as far off as the measured ones are large. Against films' etch rates it's 27 kJ/mol (30%) off for Si, Ge and their compounds, and 44 (54%) too low for metals' oxides. It orders only 24 of 35 clear pairs of films rightly, and wrongly makes nitride faster than silica in dilute HF, and Ge slower than Si in H₂O₂.", "In our oxidations by peroxides, ωB97M-V is on average 14 kJ/mol (about 12% of the barrier) above CCSD(T) at 100 highest saddles whose O–O is over 1.7 Å, by up to 49, but on average level with it at 292 shorter ones. So a barrier with a long O–O is probably too high, and its choice between two mechanisms with unlike O–O lengths is unreliable.", "The products' complex is the lowest oxidised form that was found, which may lie further steps beyond the last saddle."], "members": [{"member": "SiH₃–SiH₃", "ωB97M-V": 126.9, "PBE0-D3(BJ)": 111.0, "r²SCAN-D4": 84.4, "LC-ωPBE-D3(BJ)": 145.2, "CCSD(T)": 128.4, "ωB97M-V in C-PCM": 133.4}, {"member": "Si(OH)₃–SiH₃", "ωB97M-V": 95.8, "PBE0-D3(BJ)": 80.1, "r²SCAN-D4": 53.8, "LC-ωPBE-D3(BJ)": 113.7, "ωB97M-V in C-PCM": 98.3}], "agreement": {"margin": 4.0, "all methods": {"on_each_member's_sign": {"agree": 2, "disagree": 0}, "on_each_pair's_order": {"agree": 1, "disagree": 0}}, "PBE0-D3(BJ) against ωB97M-V": {"on_each_member's_sign": {"agree": 2, "disagree": 0}, "on_each_pair's_order": {"agree": 1, "disagree": 0}, "mean_difference": -15.8, "mean_absolute_difference_as_percent_of_the_mean_size": 14.2, "mean_absolute_difference_in_changes_between_members_as_percent_of_their_mean_size": 0.6}, "r²SCAN-D4 against ωB97M-V": {"on_each_member's_sign": {"agree": 2, "disagree": 0}, "on_each_pair's_order": {"agree": 1, "disagree": 0}, "mean_difference": -42.2, "mean_absolute_difference_as_percent_of_the_mean_size": 37.9, "mean_absolute_difference_in_changes_between_members_as_percent_of_their_mean_size": 1.6}, "LC-ωPBE-D3(BJ) against ωB97M-V": {"on_each_member's_sign": {"agree": 2, "disagree": 0}, "on_each_pair's_order": {"agree": 1, "disagree": 0}, "mean_difference": 18.1, "mean_absolute_difference_as_percent_of_the_mean_size": 16.3, "mean_absolute_difference_in_changes_between_members_as_percent_of_their_mean_size": 1.3}, "ωB97M-V in C-PCM against ωB97M-V": {"on_each_member's_sign": {"agree": 2, "disagree": 0}, "on_each_pair's_order": {"agree": 1, "disagree": 0}, "mean_difference": 4.5, "mean_absolute_difference_as_percent_of_the_mean_size": 4.0, "mean_absolute_difference_in_changes_between_members_as_percent_of_their_mean_size": 12.9}}}, {"quantity": "the free energy of the whole reaction with the neutral reagent, between separate molecules with no explicit water at 25 °C, in kJ/mol", "methods_and_checks": ["Each cluster is a free molecule, whose name gives the bond that breaks after a dash, or as atoms 1 and 2 of its SMILES, and one step's rate isn't a film's etch rate. The functionals' values are def2-TZVPD single points by PySCF 2.15.1, in SMD water unless another continuum is named, on B3LYP-D4's structures, which a learned potential proposed, and with B3LYP-D4's vibrations. Any CCSD(T) is Psi4 1.11's DLPNO, with MP2's correction to the basis limit and ωB97M-V's solvation. The separate reactants are the cluster alone, and the etchant with its waters, each at 1 mol/L but for water, which is pure.", "Against eight measured equilibria, ωB97M-V's net reactions are 28 kJ/mol (109%) too favourable for the four in which HF replaces a borate's OH, and 6 (47%) off on average for the rest."], "members": [{"member": "SiH₃–SiH₃", "ωB97M-V": -502.7, "PBE0-D3(BJ)": -475.6, "r²SCAN-D4": -489.2, "LC-ωPBE-D3(BJ)": -490.9, "CCSD(T)": -512.1, "ωB97M-V in C-PCM": -504.9}, {"member": "Si(OH)₃–SiH₃", "ωB97M-V": -546.9, "PBE0-D3(BJ)": -521.1, "r²SCAN-D4": -536.5, "LC-ωPBE-D3(BJ)": -535.5, "CCSD(T)": -557.8, "ωB97M-V in C-PCM": -549.1}], "agreement": {"margin": 4.0, "all methods": {"on_each_member's_sign": {"agree": 2, "disagree": 0}, "on_each_pair's_order": {"agree": 1, "disagree": 0}}, "PBE0-D3(BJ) against ωB97M-V": {"on_each_member's_sign": {"agree": 2, "disagree": 0}, "on_each_pair's_order": {"agree": 1, "disagree": 0}, "mean_difference": 26.4, "mean_absolute_difference_as_percent_of_the_mean_size": 5.0, "mean_absolute_difference_in_changes_between_members_as_percent_of_their_mean_size": 2.9}, "r²SCAN-D4 against ωB97M-V": {"on_each_member's_sign": {"agree": 2, "disagree": 0}, "on_each_pair's_order": {"agree": 1, "disagree": 0}, "mean_difference": 11.9, "mean_absolute_difference_as_percent_of_the_mean_size": 2.3, "mean_absolute_difference_in_changes_between_members_as_percent_of_their_mean_size": 7.0}, "LC-ωPBE-D3(BJ) against ωB97M-V": {"on_each_member's_sign": {"agree": 2, "disagree": 0}, "on_each_pair's_order": {"agree": 1, "disagree": 0}, "mean_difference": 11.6, "mean_absolute_difference_as_percent_of_the_mean_size": 2.2, "mean_absolute_difference_in_changes_between_members_as_percent_of_their_mean_size": 0.9}, "CCSD(T) against ωB97M-V": {"on_each_member's_sign": {"agree": 2, "disagree": 0}, "on_each_pair's_order": {"agree": 1, "disagree": 0}, "mean_difference": -10.2, "mean_absolute_difference_as_percent_of_the_mean_size": 1.9, "mean_absolute_difference_in_changes_between_members_as_percent_of_their_mean_size": 3.4}, "ωB97M-V in C-PCM against ωB97M-V": {"on_each_member's_sign": {"agree": 2, "disagree": 0}, "on_each_pair's_order": {"agree": 1, "disagree": 0}, "mean_difference": -2.2, "mean_absolute_difference_as_percent_of_the_mean_size": 0.4, "mean_absolute_difference_in_changes_between_members_as_percent_of_their_mean_size": 0.0}}}]}